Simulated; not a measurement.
{"material": "P4/mmm CuAu(001) on P2/c ScNbO₄(110)", "family": "metals on semiconductors and insulators", "design": {"substrate": "ScNbO4", "film": "CuAu", "fit": 1}, "method": "One abrupt interface between two stoichiometric slabs in vacuum, at 0 K, with the film strained to the substrate. Indices are on the axes of each space group's standard setting. Each crystal was relaxed beforehand in r²SCAN+rVV10 in VASP. The learned potential PET-MAD ranked its faces and endings, and with D3 chose the arrangement, and but for magnetic metals and some other magnets set the film's thinning and inner displacements and each slab's far face, which DFT holds as they are. r²SCAN+rVV10 in our DFT code (PAW, 480 eV, dipole correction) relaxed up to 6 Å on each side of the interface, and the same atoms of each slab alone, for up to three pairs of endings. The values are those of the pair with the highest work of separation less the cost of its two cuts, which is the potential's less what the bare slabs gain in DFT. Band edges are those of the unstrained bulk crystals in HSE06, plus any spin–orbit shift from r²SCAN in VASP, lined up by the atoms' potentials in each slab's middle, and followed to the interface along any field there.", "check_against_measurements": {"summary": "The barriers were compared with published measurements on 249 pairs, whatever face was measured and with a pair's two barriers related by its measured gap, and were 0.45 eV off for electrons and 0.53 for holes (root mean square), with the largest misses on wide gaps. Their differences between two substrates under one metal beat predicting none, though for electrons only narrowly without the gaps of over 5 eV, but those between two metals on one substrate didn't: they were 0.44 eV off against 0.38, though 70% of those measured at 0.2 eV or more had the right sign. The works were compared with those of 62 pairs, mostly from liquid drops on ceramics or glass and then raised by 28% (the median by which the solid metals' calculated surface energies exceed their liquids' measured surface tensions), and were 0.76 J/m² too high on average, most of all on nitrides, SiC and diamond, and their differences were worse than predicting none (1.04 against 0.54 J/m²). The dipole is unchecked. Where two metals' barriers were calculated to differ by 0.65 eV or more, the measured difference was typically a third of that, so a ranking of metals is the calculation's, and may not hold in real contacts. The 25 electron barriers that were calculated at 0.6 eV or less, with 1.5 eV or more for holes, were 0.5 eV too low on average. About a fifth of the library was added after this comparison: most of its magnets, ordered alloys and semimetals, every crystal of over 24 atoms, and those with Pr, Nd or a noble gas. Eleven electron barriers with those metals, seven of them Cr's, were then 0.77 eV off, or 0.43 without Cr on BN, which was 2.2 eV too low. Three more were stopped unfinished.", "properties": {"electron barrier": {"bar": "missed, with an error in a change of substrate of 0.63 eV, against a bar of 0.40 and 1.31 for predicting no change", "least_change_taken_as_resolved": "0.65 eV"}, "hole barrier": {"bar": "missed, with an error in a change of substrate of 0.80 eV, against a bar of 0.40 and 1.71 for predicting no change", "least_change_taken_as_resolved": "0.8 eV"}}, "failed": {"a barrier's change between two metals on one substrate": "an error of 0.44 eV, against a bar of 0.40 and 0.38 for predicting no change", "work of separation": "an error in a change of 1.04 J/m², against a bar of 0.45 and 0.54 for predicting no change"}}, "warnings": ["Nothing tests how far the two crystals would react in time, or whether this interface could be grown. Other faces, endings or oxygen contents can give very different values."], "caution": "Some of these results are doubtful; see the notes after them.", "substrate": {"formula": "ScNbO4", "space_group": "P2/c", "face": "(110)", "cells_in_the_ending": 1, "outer_planes_before_relaxing": "ScNbO₂, O₂ at 0.8 Å, O₂ at 2.0 Å, ScNbO₂ at 2.7 Å", "on_the_relaxed_bare_face": "each element's outermost atom lies at a depth of 0.0 Å for O, 0.6 Å for Sc and 0.7 Å for Nb", "hse06_gap_eV": 5.14, "r2scan_rvv10_gap_without_spin_orbit_coupling_eV": 4.0, "spin_orbit_coupling_included": true, "bare_ionisation_energy_eV": 8.0, "bare_electron_affinity_eV": 2.87}, "film": {"formula": "CuAu", "space_group": "P4/mmm", "face": "(001)", "cells_in_the_ending": 1, "outer_planes_before_relaxing": "Cu, Au at 1.7 Å", "on_the_relaxed_bare_face": "each element's outermost atom lies at a depth of 0.0 Å for Cu and 1.5 Å for Au", "note": "The lattice lengths are the unstrained crystal's, and the bare levels the strained film's.", "bare_work_function_eV": 4.37}, "fit": "9 cells of CuAu(001) on 2 of ScNbO₄(110), with [100] along [1-11], in 75.7 Å² and 192 atoms; the film is strained by +3.6% and −3.2% in the plane and −0.1% along its normal", "values": {"electron_barrier_eV": 1.02, "hole_barrier_eV": 4.12, "work_of_separation_J_per_m2": 1.11, "shortest_distance_across_A": 1.95, "interface_dipole_eV": 0.48}, "standard_errors": {}, "definitions": {"electron_barrier_eV": "The substrate's conduction edge less the Fermi level.", "hole_barrier_eV": "The Fermi level less the substrate's valence edge.", "work_of_separation_J_per_m2": "The energy to part the interface into two relaxed slabs, with the film still strained.", "shortest_distance_across_A": "The shortest distance between an atom of the substrate and one of the film.", "interface_dipole_eV": "How far joining raises the film's levels against the substrate's, from where a common vacuum level puts them."}, "search": ["the learned potential PET-MAD, with D3's dispersion, relaxed 32 placings of 2 pairs of endings, and has a work of separation of 1.30 J/m² for this one", "ScNbO₄ ends, before relaxing and in one cell of its face, in ScNbO₂, O₂ at 0.8 Å, O₂ at 2.0 Å, ScNbO₂ at 2.7 Å", "CuAu ends, before relaxing and in one cell of its face, in Cu, Au at 1.7 Å"], "other_endings": ["in the same DFT with CuAu ending in Au, Cu at 1.7 Å, which ranks 0.51 J/m² behind: electron barrier 1.67 eV, hole barrier 3.46 eV, dipole +0.44 eV and work of separation 0.61 J/m², with a bare work function of 4.98 eV for CuAu and Au–O nearest across (its joined cell's furthest atom, of O, moved 0.68 Å)"], "bonding": "shortest distance across 1.95 Å (Cu–O, the film's atom first); contacts within 1.17 times their covalent radii and 0.7 Å of both atoms' shortest: Cu–O 7.9 per nm² at 1.95–2.15 Å, Cu–Sc 4.0 per nm² at 2.77–3.17 Å, Cu–Nb 1.3 per nm² at 3.26 Å", "structure": {"cell_A": [[4.993, 7.442, 0.0], [-5.185, 7.442, 0.0], [0.0, 0.0, 44.8]], "symbols": "O O Sc Nb O O O O Nb Sc O O O O Sc Nb O O O O Nb Sc O O O O Sc Nb O O O O Nb Sc O O O O Sc Nb O O O O Nb Sc O O O O Sc Nb O O O O Nb Sc O O O O Sc Nb O O O O Nb Sc O O O O Sc Nb O O O O Nb Sc O O O O Sc Nb O O O O Nb Sc O O O O Sc Nb O O O O Nb Sc O O O O Sc Nb O O O O Nb Sc O O Au Cu Au Cu Au Cu Au Cu Au Cu Au Cu Au Cu Au Cu Au Cu Au Cu Au Cu Au Cu Au Cu Au Cu Au Cu Au Cu Au Cu Au Cu Au Cu Au Cu Au Cu Au Cu Au Cu Au Cu Au Cu Au Cu Au Cu Au Cu Au Cu Au Cu Au Cu Au Cu Au Cu Au Cu Au Cu Au Cu", "substrate_atoms": 120, "positions_from_the_learned_potential_A": [[-0.87, 11.73, 6.63], [-1.35, 8.28, 6.58], [4.08, 6.29, 7.21], [-1.36, 10.02, 7.31], [-3.09, 10.42, 7.7], [0.76, 6.88, 7.81], [-0.48, 9.74, 8.95], [3.1, 5.98, 8.94], [1.43, 6.91, 9.52], [1.4, 3.16, 9.58], [-2.92, 8.62, 9.78], [0.5, 4.99, 9.81], [-0.29, 14.73, 10.6], [-2.03, 11.11, 10.65], [-1.2, 9.06, 10.87], [-1.21, 12.78, 10.88], [2.36, 6.35, 11.38], [0.61, 2.64, 11.5], [-0.45, 12.72, 12.59], [-2.16, 9.02, 12.68], [1.42, 2.6, 13.2], [1.37, 6.32, 13.2], [2.19, 4.3, 13.42], [-4.71, 8.11, 13.46], [-0.29, 10.39, 14.29], [3.09, 6.76, 14.33], [-1.27, 12.18, 14.54], [-1.22, 8.46, 14.55], [-2.83, 9.48, 15.06], [0.55, 5.78, 15.16], [-0.45, 8.4, 16.26], [2.93, 4.7, 16.36], [1.32, 5.72, 16.87], [-3.82, 9.44, 16.87], [2.09, 7.42, 17.09], [0.38, 3.79, 17.13], [-0.38, 13.51, 17.96], [-2.09, 9.88, 18.0], [-1.27, 7.86, 18.22], [-1.32, 11.57, 18.22], [2.26, 5.16, 18.73], [0.55, 1.45, 18.83], [-0.51, 11.53, 19.94], [-2.27, 7.82, 20.07], [-3.88, 8.84, 20.53], [1.3, 5.13, 20.52], [-3.07, 10.53, 20.78], [0.29, 6.9, 20.87], [-0.39, 9.19, 21.66], [2.98, 5.55, 21.69], [-1.32, 11.0, 21.8], [3.75, 7.26, 21.9], [-2.99, 8.24, 22.48], [0.53, 4.44, 22.52], [4.46, 7.28, 23.61], [-2.0, 11.11, 23.74], [1.49, 4.22, 24.09], [-3.98, 7.96, 24.18], [1.71, 6.06, 24.53], [0.84, 2.49, 24.82], [-0.77, 4.29, 6.63], [3.74, 8.28, 6.58], [-1.01, 6.29, 7.21], [-1.27, 2.58, 7.31], [2.0, 10.42, 7.7], [-4.33, 6.88, 7.81], [-0.38, 2.3, 8.95], [-1.99, 5.98, 8.94], [-3.66, 6.91, 9.52], [1.31, 10.61, 9.58], [2.16, 8.62, 9.78], [0.4, 12.43, 9.81], [-0.2, 7.29, 10.6], [-1.94, 3.67, 10.65], [-1.11, 1.62, 10.87], [-1.12, 5.34, 10.88], [-2.72, 6.35, 11.38], [0.51, 10.08, 11.5], [-0.35, 5.28, 12.59], [2.93, 9.02, 12.68], [1.32, 10.05, 13.2], [-3.72, 6.32, 13.2], [-2.9, 4.3, 13.42], [0.38, 8.11, 13.46], [-0.19, 2.95, 14.29], [-2.0, 6.76, 14.33], [-1.18, 4.74, 14.54], [3.86, 8.46, 14.55], [2.26, 9.48, 15.06], [0.45, 13.22, 15.16], [-0.35, 0.96, 16.26], [-2.16, 4.7, 16.36], [-3.77, 5.72, 16.87], [1.27, 9.44, 16.87], [-3.0, 7.42, 17.09], [0.29, 11.23, 17.13], [-0.29, 6.06, 17.96], [3.0, 9.88, 18.0], [3.82, 7.86, 18.22], [-1.22, 4.13, 18.22], [-2.83, 5.16, 18.73], [0.45, 8.9, 18.83], [-0.42, 4.1, 19.94], [2.81, 7.82, 20.05], [1.21, 8.85, 20.53], [1.19, 12.6, 20.51], [2.0, 10.54, 20.77], [-4.82, 6.91, 20.81], [-0.29, 1.75, 21.64], [-2.1, 5.57, 21.69], [-1.23, 3.56, 21.79], [-1.34, 7.27, 21.92], [2.13, 8.27, 22.45], [0.41, 12.01, 22.45], [-0.72, 7.26, 23.69], [-1.99, 3.67, 23.68], [1.3, 11.62, 24.03], [1.07, 7.97, 24.14], [-3.66, 5.94, 24.89], [0.58, 9.95, 24.49], [2.71, 10.39, 38.22], [0.73, 9.97, 36.58], [2.71, 10.39, 34.86], [0.73, 9.97, 33.16], [2.71, 10.39, 31.45], [0.79, 9.93, 29.72], [2.76, 10.43, 27.93], [0.71, 9.94, 26.41], [-0.0, 1.29, 38.22], [3.02, 8.32, 36.58], [-0.0, 1.29, 34.86], [3.02, 8.32, 33.16], [-0.0, 1.29, 31.45], [2.99, 8.35, 29.7], [0.02, 1.29, 28.0], [3.04, 8.28, 26.45], [-2.91, 7.08, 38.22], [0.11, 14.11, 36.58], [-2.9, 7.08, 34.86], [0.11, 14.11, 33.16], [-2.9, 7.08, 31.45], [0.11, 14.11, 29.75], [-2.93, 7.14, 28.06], [0.02, 13.95, 26.4], [-0.62, 5.42, 38.22], [-2.6, 5.01, 36.58], [-0.62, 5.43, 34.86], [-2.6, 5.01, 33.16], [-0.62, 5.43, 31.45], [-2.59, 5.02, 29.74], [-0.63, 5.44, 28.01], [-2.53, 5.15, 26.37], [1.66, 3.77, 38.22], [-0.31, 3.36, 36.58], [1.66, 3.77, 34.86], [-0.31, 3.36, 33.16], [1.66, 3.77, 31.45], [-0.34, 3.34, 29.75], [1.64, 3.79, 28.13], [-0.27, 3.42, 26.26], [-1.24, 9.56, 38.22], [-3.21, 9.14, 36.58], [-1.24, 9.56, 34.86], [-3.21, 9.15, 33.16], [-1.24, 9.56, 31.45], [-3.23, 9.16, 29.77], [-1.23, 9.55, 28.1], [-3.1, 9.31, 26.39], [1.04, 7.91, 38.22], [-0.93, 7.49, 36.58], [1.04, 7.91, 34.86], [-0.93, 7.49, 33.16], [1.04, 7.91, 31.45], [-0.92, 7.47, 29.75], [1.01, 7.86, 27.95], [-1.07, 7.56, 26.31], [3.32, 6.25, 38.22], [1.35, 5.84, 36.58], [3.33, 6.25, 34.86], [1.35, 5.84, 33.16], [3.33, 6.25, 31.45], [1.34, 5.88, 29.76], [3.32, 6.23, 28.06], [1.32, 5.7, 26.37], [0.42, 12.04, 38.22], [-1.55, 11.63, 36.58], [0.42, 12.04, 34.86], [-1.55, 11.63, 33.16], [0.42, 12.04, 31.45], [-1.54, 11.62, 29.78], [0.45, 12.0, 28.09], [-1.56, 11.58, 26.43]], "relaxed_positions_A": [[-0.87, 11.73, 6.63], [-1.35, 8.28, 6.58], [4.08, 6.29, 7.21], [-1.36, 10.02, 7.31], [-3.09, 10.42, 7.7], [0.76, 6.88, 7.81], [-0.48, 9.74, 8.95], [3.1, 5.98, 8.94], [1.43, 6.91, 9.52], [1.4, 3.16, 9.58], [-2.92, 8.62, 9.78], [0.5, 4.99, 9.81], [-0.29, 14.73, 10.6], [-2.03, 11.11, 10.65], [-1.2, 9.06, 10.87], [-1.21, 12.78, 10.88], [2.36, 6.35, 11.38], [0.61, 2.64, 11.5], [-0.45, 12.72, 12.59], [-2.16, 9.02, 12.68], [1.42, 2.6, 13.2], [1.37, 6.32, 13.2], [2.19, 4.3, 13.42], [-4.71, 8.11, 13.46], [-0.29, 10.39, 14.29], [3.09, 6.76, 14.33], [-1.27, 12.18, 14.54], [-1.22, 8.46, 14.55], [-2.83, 9.48, 15.06], [0.55, 5.78, 15.16], [-0.45, 8.4, 16.26], [2.93, 4.7, 16.36], [1.32, 5.72, 16.87], [-3.82, 9.44, 16.87], [2.09, 7.42, 17.09], [0.38, 3.79, 17.13], [-0.38, 13.51, 17.96], [-2.09, 9.88, 18.0], [-1.27, 7.86, 18.22], [-1.32, 11.57, 18.22], [2.26, 5.16, 18.73], [0.55, 1.45, 18.83], [-0.52, 11.53, 19.92], [-2.27, 7.81, 20.03], [-3.87, 8.82, 20.54], [1.3, 5.11, 20.56], [-3.06, 10.51, 20.77], [0.3, 6.88, 20.83], [-0.4, 9.18, 21.61], [3.0, 5.54, 21.67], [-1.31, 11.0, 21.83], [3.76, 7.26, 21.91], [-2.98, 8.21, 22.46], [0.51, 4.43, 22.51], [4.48, 7.29, 23.59], [-2.05, 11.05, 23.73], [1.47, 4.18, 24.11], [-3.94, 7.94, 24.22], [1.72, 6.03, 24.54], [0.85, 2.45, 24.83], [-0.77, 4.29, 6.63], [3.74, 8.28, 6.58], [-1.01, 6.29, 7.21], [-1.27, 2.58, 7.31], [2.0, 10.42, 7.7], [-4.33, 6.88, 7.81], [-0.38, 2.3, 8.95], [-1.99, 5.98, 8.94], [-3.66, 6.91, 9.52], [1.31, 10.61, 9.58], [2.16, 8.62, 9.78], [0.4, 12.43, 9.81], [-0.2, 7.29, 10.6], [-1.94, 3.67, 10.65], [-1.11, 1.62, 10.87], [-1.12, 5.34, 10.88], [-2.72, 6.35, 11.38], [0.51, 10.08, 11.5], [-0.35, 5.28, 12.59], [2.93, 9.02, 12.68], [1.32, 10.05, 13.2], [-3.72, 6.32, 13.2], [-2.9, 4.3, 13.42], [0.38, 8.11, 13.46], [-0.19, 2.95, 14.29], [-2.0, 6.76, 14.33], [-1.18, 4.74, 14.54], [3.86, 8.46, 14.55], [2.26, 9.48, 15.06], [0.45, 13.22, 15.16], [-0.35, 0.96, 16.26], [-2.16, 4.7, 16.36], [-3.77, 5.72, 16.87], [1.27, 9.44, 16.87], [-3.0, 7.42, 17.09], [0.29, 11.23, 17.13], [-0.29, 6.06, 17.96], [3.0, 9.88, 18.0], [3.82, 7.86, 18.22], [-1.22, 4.13, 18.22], [-2.83, 5.16, 18.73], [0.45, 8.9, 18.83], [-0.42, 4.09, 19.92], [2.82, 7.82, 20.02], [1.22, 8.83, 20.54], [1.2, 12.58, 20.54], [2.0, 10.52, 20.77], [-4.81, 6.9, 20.8], [-0.3, 1.75, 21.61], [-2.09, 5.55, 21.66], [-1.24, 3.55, 21.83], [-1.32, 7.26, 21.91], [2.12, 8.24, 22.45], [0.4, 11.99, 22.47], [-0.66, 7.23, 23.63], [-2.03, 3.64, 23.69], [1.28, 11.59, 24.09], [1.12, 7.94, 24.2], [-3.66, 5.94, 24.9], [0.55, 9.9, 24.5], [2.71, 10.39, 38.33], [0.73, 9.98, 36.68], [2.71, 10.4, 34.96], [0.73, 9.98, 33.26], [2.71, 10.4, 31.55], [0.81, 9.95, 29.82], [2.75, 10.42, 27.94], [0.63, 9.99, 26.45], [-0.0, 1.3, 38.33], [3.02, 8.33, 36.68], [-0.0, 1.3, 34.96], [3.02, 8.33, 33.26], [-0.0, 1.3, 31.55], [2.99, 8.38, 29.8], [0.02, 1.31, 28.07], [3.08, 8.22, 26.5], [-2.91, 7.09, 38.33], [0.11, 14.11, 36.68], [-2.9, 7.09, 34.96], [0.11, 14.12, 33.26], [-2.9, 7.09, 31.55], [0.13, 14.11, 29.86], [-2.95, 7.12, 28.13], [-0.03, 13.94, 26.44], [-0.62, 5.43, 38.33], [-2.6, 5.02, 36.68], [-0.62, 5.44, 34.96], [-2.6, 5.02, 33.26], [-0.62, 5.43, 31.55], [-2.57, 5.02, 29.83], [-0.63, 5.45, 28.07], [-2.51, 5.16, 26.4], [1.66, 3.78, 38.33], [-0.31, 3.37, 36.68], [1.66, 3.78, 34.96], [-0.31, 3.37, 33.26], [1.66, 3.78, 31.55], [-0.36, 3.34, 29.83], [1.63, 3.79, 28.2], [-0.25, 3.46, 26.31], [-1.24, 9.57, 38.33], [-3.21, 9.15, 36.68], [-1.24, 9.57, 34.96], [-3.21, 9.16, 33.26], [-1.24, 9.57, 31.55], [-3.25, 9.16, 29.87], [-1.24, 9.57, 28.25], [-3.06, 9.31, 26.47], [1.04, 7.91, 38.33], [-0.93, 7.5, 36.68], [1.04, 7.92, 34.96], [-0.93, 7.5, 33.26], [1.04, 7.92, 31.55], [-0.91, 7.46, 29.84], [1.02, 7.88, 27.97], [-1.09, 7.62, 26.45], [3.32, 6.26, 38.33], [1.35, 5.85, 36.68], [3.33, 6.26, 34.96], [1.35, 5.85, 33.26], [3.33, 6.26, 31.55], [1.32, 5.89, 29.85], [3.33, 6.24, 28.21], [1.37, 5.72, 26.44], [0.42, 12.05, 38.33], [-1.55, 11.63, 36.68], [0.42, 12.05, 34.96], [-1.55, 11.64, 33.26], [0.42, 12.05, 31.55], [-1.54, 11.64, 29.88], [0.47, 12.02, 28.14], [-1.56, 11.6, 26.56]], "largest_force_eV_per_A": 0.066}, "notes_on_the_results": {"known_limit": "Against measurements of liquid metals on crystals with a gap, this method's works of separation did worse than predicting no change. They are those of ideal, clean faces, and can be many times the measured ones, above all on diamond, SiC and nitrides. ", "warnings": ["The calculated cell of CuAu differs in shape from its measured one by over 5%, so the fit and the strains may not be the real crystal's."]}, "run_times": ["structure search with the learned potential PET-MAD and D3 (192 atoms): 340 s on 16 vCPUs (AMD EPYC).", "r²SCAN+rVV10 potentials and edges of a bulk crystal in our DFT code (12 atoms): 5 s on 16 vCPUs (AMD EPYC).", "HSE06 band edges of a bulk crystal in our DFT code (12 atoms): 7 s on 16 vCPUs (AMD EPYC).", "r²SCAN+rVV10 relaxation of a slab in our DFT code, 5 runs (72 to 192 atoms): 57 to 2,739 s each on 16 vCPUs (Intel Xeon).", "r²SCAN+rVV10 single point of a slab in our DFT code, 2 runs (192 atoms): 432 to 537 s each on 60 vCPUs (AMD EPYC, Intel Xeon).", "r²SCAN+rVV10 single point of a slab in our DFT code, 3 runs (72 to 120 atoms): 121 to 218 s each on 16 vCPUs (Intel Xeon)."]}